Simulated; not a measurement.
{"formula": "ScAsSe", "space_group": "Pnma", "property": "surface energy and band edges", "of": {"face": "(1 0 2)", "terminations": ["As, with As at 0.19 Å beneath it as cut", "Se, with Se at 0.44 Å and As at 0.75 Å beneath it as cut"]}, "method": {"name": "r²SCAN on a slab", "program": "dft"}, "notes": ["The slab's two sides differ, so its energy and stress are their means, and any pair of numbers is in the order of the terminations.", "The slab is bare and stoichiometric. A learned potential (PET-OMat) chose its cut."], "caution": "Some of these results are doubtful; see the notes after them.", "values": {"mean_surface_energy_J_per_m2": null, "ionisation_energy_eV": null, "electron_affinity_eV": null}, "structure": {"cell": {"a": 6.941, "b": 3.717, "c": 9.21}, "sites": [["Sc", "4c", 0.2229, 0.25, 0.164], ["As", "4c", 0.1069, 0.25, 0.4592], ["Se", "4c", 0.076, 0.25, 0.8462]], "relaxed_in": "r²SCAN", "starting_structure": "a calculated one from the Alexandria database", "slab": {"atoms": 60, "thickness_A": 19.2, "surface_cell": {"a": 3.72, "b": 16.66, "gamma": 90.0}}}, "ground_state": {"method": "r²SCAN", "program": "dft", "energy_above_hull_meV_per_atom": 87, "magnetic_order": "none"}, "notes_on_the_results": {"notes": ["As cut, the slab seems to have an electric field inside, from a polar cut or from charge that passes between its sides, and it wasn't relaxed. Another termination of this face needn't have one. Such a field tilts a slab's levels, and makes its energy depend on its thickness. So its figures are unreliable, and none is given as a value.", "The cut breaks 9.7 Sc–As (2.84 to 2.90 Å) and 9.7 Sc–Se (2.87 to 3.10 Å) bonds per nm², besides 9.7 As–Se (3.06 Å) contacts, for the two new faces together.", "The remaining notes are on the crystal's structure and ground state.", "Another structure of this formula, one built by analogy in space group P4/nmm, lies 24 meV per atom below the crystal.", "In r²SCAN, a gap as narrow as this crystal's is often half the real one, or less."], "on_the_method": {"known_error": "None applies, since it gives no value."}}, "run_times": {"this_property": ["The learned potential PET-OMat, first guess at the structure, which DFT may not use (12 atoms): 8 s on 4 vCPUs (Intel Xeon).", "The learned potential PET-OMat, screening and relaxations of candidate slabs, 3 runs (at most 128 atoms): from 35 s (1 face) to 3.6 min (14 faces) on 16 vCPUs, summing to 5.5 min.", "r²SCAN single point, 10 runs: from 10 s (24 atoms, 24 k-points, cell with vacuum) to 4.1 min (72 atoms, 32 k-points, cell with vacuum) on 16 vCPUs, summing to 17 min.", "r²SCAN single point, 5 runs: from 18 s (12 atoms, 160 k-points) to 65 s (24 atoms, 40 k-points, cell with vacuum) on 4 vCPUs (Intel Xeon), summing to 2.7 min.", "r²SCAN relaxation in a fixed cell, 5 runs (cell with vacuum): from 28 s (24 atoms, 24 k-points, 7 steps) to 5.5 min (72 atoms, 6 k-points, 16 steps) on 16 vCPUs, summing to 11 min.", "r²SCAN single point with band energies (36 atoms, 40 k-points, bands at 26 k-points, cell with vacuum): 58 s on 16 vCPUs (AMD EPYC).", "r²SCAN single point with band energies, 2 runs (12 atoms, bands at 1 k-point): 16 s (72 k-points) and 18 s (108 k-points) on 4 vCPUs (Intel Xeon).", "HSE06 single point with band energies (12 atoms, 72 k-points, bands at 5 k-points): 35 s on 16 vCPUs (AMD EPYC).", "HSE06 single point with band energies (12 atoms, 72 k-points, bands at 1 k-point): 38 s on 16 vCPUs (AMD EPYC).", "HSE06 single point (24 atoms, 15 k-points, cell with vacuum): 60 s on 16 vCPUs (AMD EPYC).", "Together these used 10 vCPU-hours.", "These runs were for 5 cuts of its faces together."]}}